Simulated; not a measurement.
{"material": "amorphous Al₀.₇Sc₀.₃O₁.₂₉N₀.₁₄ on GaN", "family": "amorphous insulators on GaN and silicon carbide", "design": {"channel": "GaN", "host": "Al", "guest": "Sc", "share": 0.3, "nitrogen": 0.1}, "what": "one periodic stack of amorphous Al₀.₇Sc₀.₃O₁.₂₉N₀.₁₄ and GaN(0001), with two interfaces", "formula": "Al35Ga120Sc15H18N128O72", "method": "Quenched from the melt with the learned potential PET-MAD, and partly relaxed in r²SCAN with the channel's inner planes held. The barriers use this stack's line-up, HSE06 edges for the channel, and dielectric-dependent PBE0 edges for the vibrating glass. The channel is two mirrored halves, whose backs are capped with hydrogen and face each other across a gap.", "check_against_measurements": {"summary": "Barriers for holes were compared with 18 photoemission values from three groups, mostly of simple oxides on GaN. A change of insulator within one group's values was 0.63 eV off, against 1.03 eV for predicting no change, but among the metal oxides alone it was hardly better than predicting no change. Barriers for electrons failed the same check (1.6 eV off, no better than no change), and oxynitrides, the interface's own dipole and the other properties are unchecked.", "properties": {"barrier for holes": {"bar": "missed, with an error in a change of 0.63 eV, where 0.5 was allowed and predicting no change gives 1.03", "least_change_taken_as_resolved": "0.65 eV"}}, "failed": {"barrier for electrons": "an error in a change of 1.63 eV, against a bar of 0.50 and 1.60 for predicting no change"}}, "known_limit": "Against 12 measured cases on GaN and SiC, ten of this method's conduction edges were within about 0.8 eV, as often high as low. MgO's was about 3 eV too low, and that of an oxide of Al and Ti 1.5 eV too high. So a change in the barrier for electrons between insulators was no better than predicting none.", "caveats": ["By our own rule, a cell is partly crystallised if its cations' strongest Bragg peak is over half a perfect crystal's. Glassy ones have 0.15 to 0.4 of it, and some lie between.", "The hybrid's gaps of these glasses can miss those of real films by about 2 eV either way. Silica's is 9.9 eV against a measured 8.9 (Afanas'ev and Stesmans, 2000), and MgO's barriers on GaN are 2.3 eV for holes and 0.1 for electrons, against a measured 1.2 and 2.8 (Supardan and colleagues, 2019)."], "against_photoemission": "This very pair wasn't compared. In the check's Al₂O₃ on GaN, the insulator's conduction edge over the channel's valence edge is 0.13 eV above the median of 3 series of measurements (whose values span 0.8 eV), and the barrier for holes is within 0.1 eV of the median of 2 series of measurements (whose values span 0.8 eV). Nitrogen moves the valence edge, and this design may miss by another amount.", "quench_ps": 13.8, "partly_crystallised": false, "strongest_bragg_peak_of_the_cations": 0.336, "barriers_ev": {"electrons": 1.727, "holes": 1.086}, "r2scan_gap_at_one_k_point_ev": 1.558, "largest_force_left_ev_angstrom": 0.049, "structure_from_learned_potential": {"lattice_angstrom": [[9.567, 5.524, 0.0], [-9.567, 5.524, 0.0], [0.0, 0.0, 45.697]], "sites_fractional": [["Ga", 0.9919, 0.4957, 0.6163], ["Ga", 0.1654, 0.8327, 0.6121], ["Ga", 0.994, 0.0003, 0.6093], ["Ga", 0.1696, 0.3355, 0.6113], ["Ga", 0.3295, 0.6597, 0.6145], ["Ga", 0.3254, 0.1653, 0.6124], ["Ga", 0.5022, 0.4993, 0.6148], ["Ga", 0.6649, 0.835, 0.6174], ["Ga", 0.4931, 0.9943, 0.6139], ["Ga", 0.6606, 0.3288, 0.6114], ["Ga", 0.8377, 0.671, 0.6132], ["Ga", 0.8298, 0.1642, 0.612], ["N", 0.1616, 0.6609, 0.6011], ["N", 0.3323, 0.001, 0.5993], ["N", 0.1626, 0.1673, 0.5975], ["N", 0.338, 0.5008, 0.5993], ["N", 0.4964, 0.8288, 0.6014], ["N", 0.4943, 0.332, 0.5997], ["N", 0.6672, 0.6685, 0.6019], ["N", 0.823, 0.9959, 0.5985], ["N", 0.66, 0.162, 0.5989], ["N", 0.8287, 0.4988, 0.6001], ["N", 0.0013, 0.8352, 0.5982], ["N", 0.9996, 0.3345, 0.6006], ["Ga", 0.166, 0.6652, 0.5577], ["Ga", 0.3338, 0.0004, 0.5568], ["Ga", 0.1666, 0.167, 0.5557], ["Ga", 0.3347, 0.5007, 0.5568], ["Ga", 0.5003, 0.8327, 0.558], ["Ga", 0.499, 0.3336, 0.5569], ["Ga", 0.6666, 0.6676, 0.558], ["Ga", 0.8306, 0.9989, 0.5564], ["Ga", 0.6653, 0.1655, 0.5566], ["Ga", 0.8335, 0.5002, 0.5572], ["Ga", 0.0004, 0.8333, 0.5561], ["Ga", 1.0, 0.334, 0.5573], ["N", 0.0, 0.5, 0.5432], ["N", 0.1667, 0.8333, 0.5432], ["N", 0.0, 0.0, 0.5432], ["N", 0.1667, 0.3333, 0.5432], ["N", 0.3333, 0.6667, 0.5432], ["N", 0.3333, 0.1667, 0.5432], ["N", 0.5, 0.5, 0.5432], ["N", 0.6667, 0.8333, 0.5432], ["N", 0.5, 0.0, 0.5432], ["N", 0.6667, 0.3333, 0.5432], ["N", 0.8333, 0.6667, 0.5432], ["N", 0.8333, 0.1667, 0.5432], ["Ga", 0.0, 0.5, 0.5003], ["Ga", 0.1667, 0.8333, 0.5003], ["Ga", 0.0, 0.0, 0.5003], ["Ga", 0.1667, 0.3333, 0.5003], ["Ga", 0.3333, 0.6667, 0.5003], ["Ga", 0.3333, 0.1667, 0.5003], ["Ga", 0.5, 0.5, 0.5003], ["Ga", 0.6667, 0.8333, 0.5003], ["Ga", 0.5, 0.0, 0.5003], ["Ga", 0.6667, 0.3333, 0.5003], ["Ga", 0.8333, 0.6667, 0.5003], ["Ga", 0.8333, 0.1667, 0.5003], ["N", 0.1667, 0.6667, 0.4863], ["N", 0.3333, 1.0, 0.4863], ["N", 0.1667, 0.1667, 0.4863], ["N", 0.3333, 0.5, 0.4863], ["N", 0.5, 0.8333, 0.4863], ["N", 0.5, 0.3333, 0.4863], ["N", 0.6667, 0.6667, 0.4863], ["N", 0.8333, 1.0, 0.4863], ["N", 0.6667, 0.1667, 0.4863], ["N", 0.8333, 0.5, 0.4863], ["N", 0.0, 0.8333, 0.4863], ["N", 1.0, 0.3333, 0.4863], ["Ga", 0.1667, 0.6667, 0.4435], ["Ga", 0.3333, 1.0, 0.4435], ["Ga", 0.1667, 0.1667, 0.4435], ["Ga", 0.3333, 0.5, 0.4435], ["Ga", 0.5, 0.8333, 0.4435], ["Ga", 0.5, 0.3333, 0.4435], ["Ga", 0.6667, 0.6667, 0.4435], ["Ga", 0.8333, 1.0, 0.4435], ["Ga", 0.6667, 0.1667, 0.4435], ["Ga", 0.8333, 0.5, 0.4435], ["Ga", 0.0, 0.8333, 0.4435], ["Ga", 1.0, 0.3333, 0.4435], ["N", 0.0, 0.5, 0.4295], ["N", 0.1667, 0.8333, 0.4295], ["N", 0.0, 0.0, 0.4295], ["N", 0.1667, 0.3333, 0.4295], ["N", 0.3333, 0.6667, 0.4295], ["N", 0.3333, 0.1667, 0.4295], ["N", 0.5, 0.5, 0.4295], ["N", 0.6667, 0.8333, 0.4295], ["N", 0.5, 0.0, 0.4295], ["N", 0.6667, 0.3333, 0.4295], ["N", 0.8333, 0.6667, 0.4295], ["N", 0.8333, 0.1667, 0.4295], ["Ga", 0.0, 0.5, 0.3867], ["Ga", 0.1667, 0.8333, 0.3867], ["Ga", 0.0, 0.0, 0.3867], ["Ga", 0.1667, 0.3333, 0.3867], ["Ga", 0.3333, 0.6667, 0.3867], ["Ga", 0.3333, 0.1667, 0.3867], ["Ga", 0.5, 0.5, 0.3867], ["Ga", 0.6667, 0.8333, 0.3867], ["Ga", 0.5, 0.0, 0.3867], ["Ga", 0.6667, 0.3333, 0.3867], ["Ga", 0.8333, 0.6667, 0.3867], ["Ga", 0.8333, 0.1667, 0.3867], ["N", 0.1667, 0.6667, 0.3726], ["N", 0.3333, 1.0, 0.3726], ["N", 0.1667, 0.1667, 0.3726], ["N", 0.3333, 0.5, 0.3726], ["N", 0.5, 0.8333, 0.3726], ["N", 0.5, 0.3333, 0.3726], ["N", 0.6667, 0.6667, 0.3726], ["N", 0.8333, 1.0, 0.3726], ["N", 0.6667, 0.1667, 0.3726], ["N", 0.8333, 0.5, 0.3726], ["N", 0.0, 0.8333, 0.3726], ["N", 1.0, 0.3333, 0.3726], ["H", 0.3333, 1.0, 0.3503], ["H", 0.1667, 0.1667, 0.3503], ["H", 0.3333, 0.5, 0.3503], ["H", 0.5, 0.8333, 0.3503], ["H", 0.6667, 0.6667, 0.3503], ["H", 0.6667, 0.1667, 0.3503], ["H", 0.8333, 0.5, 0.3503], ["H", 0.0, 0.8333, 0.3503], ["H", 1.0, 0.3333, 0.3503], ["Ga", 0.0028, 0.4998, 0.9992], ["Ga", 0.1706, 0.8356, 0.0011], ["Ga", 0.9971, 0.9994, 0.999], ["Ga", 0.1759, 0.3455, 0.0014], ["Ga", 0.346, 0.671, 0.002], ["Ga", 0.3281, 0.1688, 0.0004], ["Ga", 0.5087, 0.5037, 0.9969], ["Ga", 0.6443, 0.8295, 0.9982], ["Ga", 0.5157, 0.009, 0.9993], ["Ga", 0.6658, 0.3312, 0.9995], ["Ga", 0.8375, 0.6719, 0.9986], ["Ga", 0.8325, 0.1658, 0.9969], ["N", 0.1721, 0.6665, 0.0133], ["N", 0.3405, 0.0055, 0.0118], ["N", 0.1637, 0.1702, 0.0141], ["N", 0.3447, 0.5024, 0.0156], ["N", 0.4979, 0.8425, 0.0171], ["N", 0.5007, 0.3347, 0.0132], ["N", 0.6705, 0.6729, 0.0116], ["N", 0.8254, 0.9956, 0.0113], ["N", 0.676, 0.1764, 0.0152], ["N", 0.8339, 0.502, 0.0123], ["N", 0.0019, 0.8345, 0.0142], ["N", 0.0016, 0.3334, 0.0134], ["Ga", 0.1675, 0.6661, 0.0565], ["Ga", 0.3356, 0.001, 0.056], ["Ga", 0.166, 0.1671, 0.0568], ["Ga", 0.3353, 0.4999, 0.0573], ["Ga", 0.5006, 0.8349, 0.0582], ["Ga", 0.5005, 0.3342, 0.0562], ["Ga", 0.6669, 0.6676, 0.0556], ["Ga", 0.8317, 0.9997, 0.0553], ["Ga", 0.6685, 0.1681, 0.0569], ["Ga", 0.8332, 0.4999, 0.056], ["Ga", 0.9996, 0.8334, 0.0567], ["Ga", 0.9994, 0.3327, 0.0562], ["N", 0.0, 0.5, 0.0708], ["N", 0.1667, 0.8333, 0.0708], ["N", 0.0, 0.0, 0.0708], ["N", 0.1667, 0.3333, 0.0708], ["N", 0.3333, 0.6667, 0.0708], ["N", 0.3333, 0.1667, 0.0708], ["N", 0.5, 0.5, 0.0708], ["N", 0.6667, 0.8333, 0.0708], ["N", 0.5, 0.0, 0.0708], ["N", 0.6667, 0.3333, 0.0708], ["N", 0.8333, 0.6667, 0.0708], ["N", 0.8333, 0.1667, 0.0708], ["Ga", 0.0, 0.5, 0.1137], ["Ga", 0.1667, 0.8333, 0.1137], ["Ga", 0.0, 0.0, 0.1137], ["Ga", 0.1667, 0.3333, 0.1137], ["Ga", 0.3333, 0.6667, 0.1137], ["Ga", 0.3333, 0.1667, 0.1137], ["Ga", 0.5, 0.5, 0.1137], ["Ga", 0.6667, 0.8333, 0.1137], ["Ga", 0.5, 0.0, 0.1137], ["Ga", 0.6667, 0.3333, 0.1137], ["Ga", 0.8333, 0.6667, 0.1137], ["Ga", 0.8333, 0.1667, 0.1137], ["N", 0.1667, 0.6667, 0.1277], ["N", 0.3333, 1.0, 0.1277], ["N", 0.1667, 0.1667, 0.1277], ["N", 0.3333, 0.5, 0.1277], ["N", 0.5, 0.8333, 0.1277], ["N", 0.5, 0.3333, 0.1277], ["N", 0.6667, 0.6667, 0.1277], ["N", 0.8333, 1.0, 0.1277], ["N", 0.6667, 0.1667, 0.1277], ["N", 0.8333, 0.5, 0.1277], ["N", 0.0, 0.8333, 0.1277], ["N", 1.0, 0.3333, 0.1277], ["Ga", 0.1667, 0.6667, 0.1705], ["Ga", 0.3333, 1.0, 0.1705], ["Ga", 0.1667, 0.1667, 0.1705], ["Ga", 0.3333, 0.5, 0.1705], ["Ga", 0.5, 0.8333, 0.1705], ["Ga", 0.5, 0.3333, 0.1705], ["Ga", 0.6667, 0.6667, 0.1705], ["Ga", 0.8333, 1.0, 0.1705], ["Ga", 0.6667, 0.1667, 0.1705], ["Ga", 0.8333, 0.5, 0.1705], ["Ga", 0.0, 0.8333, 0.1705], ["Ga", 1.0, 0.3333, 0.1705], ["N", 0.0, 0.5, 0.1845], ["N", 0.1667, 0.8333, 0.1845], ["N", 0.0, 0.0, 0.1845], ["N", 0.1667, 0.3333, 0.1845], ["N", 0.3333, 0.6667, 0.1845], ["N", 0.3333, 0.1667, 0.1845], ["N", 0.5, 0.5, 0.1845], ["N", 0.6667, 0.8333, 0.1845], ["N", 0.5, 0.0, 0.1845], ["N", 0.6667, 0.3333, 0.1845], ["N", 0.8333, 0.6667, 0.1845], ["N", 0.8333, 0.1667, 0.1845], ["Ga", 0.0, 0.5, 0.2273], ["Ga", 0.1667, 0.8333, 0.2273], ["Ga", 0.0, 0.0, 0.2273], ["Ga", 0.1667, 0.3333, 0.2273], ["Ga", 0.3333, 0.6667, 0.2273], ["Ga", 0.3333, 0.1667, 0.2273], ["Ga", 0.5, 0.5, 0.2273], ["Ga", 0.6667, 0.8333, 0.2273], ["Ga", 0.5, 0.0, 0.2273], ["Ga", 0.6667, 0.3333, 0.2273], ["Ga", 0.8333, 0.6667, 0.2273], ["Ga", 0.8333, 0.1667, 0.2273], ["N", 0.1667, 0.6667, 0.2413], ["N", 0.3333, 1.0, 0.2413], ["N", 0.1667, 0.1667, 0.2413], ["N", 0.3333, 0.5, 0.2413], ["N", 0.5, 0.8333, 0.2413], ["N", 0.5, 0.3333, 0.2413], ["N", 0.6667, 0.6667, 0.2413], ["N", 0.8333, 1.0, 0.2413], ["N", 0.6667, 0.1667, 0.2413], ["N", 0.8333, 0.5, 0.2413], ["N", 0.0, 0.8333, 0.2413], ["N", 1.0, 0.3333, 0.2413], ["H", 0.3333, 1.0, 0.2637], ["H", 0.1667, 0.1667, 0.2637], ["H", 0.3333, 0.5, 0.2637], ["H", 0.5, 0.8333, 0.2637], ["H", 0.6667, 0.6667, 0.2637], ["H", 0.6667, 0.1667, 0.2637], ["H", 0.8333, 0.5, 0.2637], ["H", 0.0, 0.8333, 0.2637], ["H", 1.0, 0.3333, 0.2637], ["O", 0.3275, 0.6292, 0.6547], ["O", 0.2721, 0.1423, 0.6518], ["O", 0.7895, 0.7465, 0.7674], ["O", 0.4644, 0.695, 0.97], ["Al", 0.4924, 0.1148, 0.9032], ["O", 0.9522, 0.482, 0.6562], ["O", 0.4002, 0.0647, 0.8677], ["O", 0.5251, 0.1036, 0.7444], ["N", 0.2925, 0.9627, 0.7066], ["N", 0.0931, 0.719, 0.9087], ["N", 0.6835, 0.1733, 0.9024], ["Sc", 0.7798, 0.6202, 0.7345], ["Al", 0.0288, 0.4284, 0.8392], ["O", 0.0088, 0.509, 0.958], ["Al", 0.3413, 0.486, 0.6707], ["N", 0.0084, 0.387, 0.7275], ["Al", 0.6976, 0.1662, 0.9437], ["Sc", 0.561, 0.0757, 0.7888], ["O", 0.482, 0.5883, 0.8583], ["Al", 0.1467, 0.1149, 0.939], ["O", 0.5706, 0.2573, 0.7991], ["Al", 0.1169, 0.1579, 0.6673], ["Sc", 0.374, 0.8783, 0.8442], ["O", 0.585, 0.0489, 0.8344], ["Al", 0.6938, 0.5901, 0.9321], ["O", 0.7162, 0.2068, 0.6998], ["O", 0.3483, 0.6965, 0.8171], ["O", 0.7618, 0.5102, 0.6934], ["O", 0.5897, 0.4656, 0.7505], ["O", 0.1142, 0.9645, 0.7585], ["O", 0.0335, 0.2154, 0.6923], ["O", 0.5003, 0.483, 0.6576], ["O", 0.9764, 0.0196, 0.6482], ["O", 0.9431, 0.9111, 0.8141], ["O", 0.7458, 0.5036, 0.9064], ["O", 0.4623, 0.2543, 0.9078], ["O", 0.9399, 0.5793, 0.7513], ["Al", 0.002, 0.6558, 0.9445], ["Sc", 0.0553, 0.2293, 0.8807], ["Sc", 0.8376, 0.4001, 0.8882], ["O", 0.858, 0.7407, 0.8687], ["Al", 0.2865, 0.2882, 0.8313], ["O", 0.0093, 0.0021, 0.9601], ["O", 0.4915, 0.6434, 0.7562], ["Al", 0.7826, 0.8422, 0.884], ["N", 0.5198, 0.4849, 0.9531], ["O", 0.1843, 0.4072, 0.8435], ["O", 0.6207, 0.2931, 0.6515], ["O", 0.2036, 0.3372, 0.6515], ["Al", 0.2318, 0.05, 0.8753], ["Sc", 0.123, 0.9296, 0.8101], ["O", 0.3652, 0.4362, 0.8047], ["O", 0.2088, 0.4246, 0.9626], ["O", 0.0057, 0.4438, 0.8002], ["O", 0.0469, 0.4218, 0.9051], ["Sc", 0.9573, 0.2952, 0.7687], ["Al", 0.3585, 0.779, 0.7838], ["Al", 0.6103, 0.8159, 0.6942], ["Al", 0.3847, 0.5448, 0.947], ["Al", 0.4362, 0.3872, 0.7299], ["Al", 0.3556, 0.5529, 0.8309], ["Al", 0.4817, 0.3034, 0.944], ["O", 0.6821, 0.8375, 0.6584], ["O", 0.844, 0.6547, 0.9566], ["O", 0.961, 0.7618, 0.7075], ["Al", 0.5991, 0.4049, 0.6763], ["O", 0.0949, 0.0139, 0.6929], ["O", 0.3323, 0.7311, 0.8741], ["O", 0.8034, 0.1768, 0.6511], ["Al", 0.1127, 0.9101, 0.7228], ["O", 0.1072, 0.6486, 0.696], ["O", 0.1905, 0.846, 0.6522], ["N", 0.0286, 0.5663, 0.8605], ["O", 0.1522, 0.8873, 0.8541], ["O", 0.8848, 0.7071, 0.6525], ["Al", 0.6733, 0.1019, 0.7316], ["Al", 0.1828, 0.1414, 0.7678], ["Al", 0.2302, 0.9961, 0.6726], ["O", 0.4943, 0.9923, 0.6555], ["O", 0.3332, 0.2181, 0.7458], ["Al", 0.3549, 0.6171, 0.7347], ["O", 0.095, 0.229, 0.7562], ["Sc", 0.9202, 0.315, 0.6846], ["O", 0.6217, 0.2749, 0.959], ["O", 0.8892, 0.0286, 0.8818], ["O", 0.6808, 0.9564, 0.7192], ["O", 0.5369, 0.8881, 0.7746], ["Al", 0.8463, 0.7378, 0.8036], ["O", 0.4659, 0.3438, 0.8413], ["O", 0.4313, 0.7394, 0.7045], ["O", 0.1424, 0.8124, 0.9614], ["O", 0.6625, 0.6966, 0.9072], ["O", 0.6278, 0.8598, 0.8749], ["N", 0.3163, 0.4478, 0.7124], ["Sc", 0.5602, 0.2314, 0.8425], ["Sc", 0.5479, 0.4323, 0.7966], ["Al", 0.939, 0.6185, 0.6787], ["O", 0.3344, 0.9164, 0.8007], ["Al", 0.1647, 0.6058, 0.892], ["O", 0.1727, 0.0106, 0.9118], ["Al", 0.073, 0.5729, 0.7308], ["O", 0.9059, 0.2633, 0.8556], ["O", 0.6976, 0.5926, 0.8185], ["Al", 0.0485, 0.3585, 0.9411], ["Sc", 0.6597, 0.8186, 0.756], ["O", 0.1035, 0.2334, 0.9226], ["O", 0.6232, 0.0187, 0.9669], ["Sc", 0.653, 0.5363, 0.8641], ["O", 0.3482, 0.5896, 0.9131], ["Al", 0.4756, 0.6976, 0.8866], ["Al", 0.1284, 0.3193, 0.7222], ["Sc", 0.8752, 0.8517, 0.6782], ["Al", 0.0366, 0.6029, 0.7841], ["O", 0.8754, 0.2317, 0.9562], ["Al", 0.4095, 0.1323, 0.725], ["O", 0.397, 0.9711, 0.9249], ["O", 0.1942, 0.1766, 0.8619], ["Sc", 0.7309, 0.0714, 0.869], ["O", 0.7082, 0.7434, 0.7096], ["O", 0.2231, 0.1501, 0.8046], ["O", 0.0007, 0.7155, 0.8029], ["O", 0.7256, 0.4001, 0.8546], ["N", 0.2238, 0.6556, 0.7567], ["O", 0.4767, 0.2924, 0.7021], ["Al", 0.0151, 0.7235, 0.8712], ["O", 0.764, 0.1522, 0.7654], ["Al", 0.6428, 0.1512, 0.665], ["Al", 0.2199, 0.8866, 0.9272], ["Sc", 0.3032, 0.7915, 0.6823], ["O", 0.3118, 0.1875, 0.9595]]}, "structure_after_r2scan": {"lattice_angstrom": [[9.567, 5.524, 0.0], [-9.567, 5.524, 0.0], [0.0, 0.0, 45.697]], "sites_fractional": [["Ga", 0.991, 0.4949, 0.6166], ["Ga", 0.1649, 0.8323, 0.6127], ["Ga", 0.9928, 0.999, 0.6098], ["Ga", 0.1684, 0.334, 0.6118], ["Ga", 0.3286, 0.6585, 0.6151], ["Ga", 0.3245, 0.164, 0.6129], ["Ga", 0.5013, 0.4981, 0.6152], ["Ga", 0.6641, 0.8339, 0.6179], ["Ga", 0.4928, 0.9935, 0.6144], ["Ga", 0.6597, 0.3273, 0.6119], ["Ga", 0.837, 0.6698, 0.6136], ["Ga", 0.8291, 0.1633, 0.6126], ["N", 0.1612, 0.6608, 0.6013], ["N", 0.3319, 0.0004, 0.5996], ["N", 0.1618, 0.1661, 0.5978], ["N", 0.3371, 0.4994, 0.5996], ["N", 0.4956, 0.8278, 0.6017], ["N", 0.4937, 0.3309, 0.6], ["N", 0.6664, 0.6676, 0.6021], ["N", 0.8223, 0.9951, 0.5988], ["N", 0.6596, 0.1612, 0.5991], ["N", 0.8277, 0.4976, 0.6004], ["N", 0.0008, 0.8344, 0.5985], ["N", 0.9988, 0.3337, 0.6008], ["Ga", 0.1659, 0.6652, 0.5579], ["Ga", 0.3339, 0.0004, 0.557], ["Ga", 0.1665, 0.1669, 0.556], ["Ga", 0.3346, 0.5005, 0.557], ["Ga", 0.5002, 0.8327, 0.5582], ["Ga", 0.4988, 0.3334, 0.5571], ["Ga", 0.6665, 0.6674, 0.5582], ["Ga", 0.8305, 0.9988, 0.5567], ["Ga", 0.6652, 0.1654, 0.5568], ["Ga", 0.8333, 0.5001, 0.5574], ["Ga", 0.0004, 0.8333, 0.5564], ["Ga", 0.9998, 0.3339, 0.5575], ["N", 0.0, 0.5, 0.5432], ["N", 0.1667, 0.8333, 0.5432], ["N", 0.0, 0.0, 0.5432], ["N", 0.1667, 0.3333, 0.5432], ["N", 0.3333, 0.6667, 0.5432], ["N", 0.3333, 0.1667, 0.5432], ["N", 0.5, 0.5, 0.5432], ["N", 0.6667, 0.8333, 0.5432], ["N", 0.5, 0.0, 0.5432], ["N", 0.6667, 0.3333, 0.5432], ["N", 0.8333, 0.6667, 0.5432], ["N", 0.8333, 0.1667, 0.5432], ["Ga", 0.0, 0.5, 0.5003], ["Ga", 0.1667, 0.8333, 0.5003], ["Ga", 0.0, 0.0, 0.5003], ["Ga", 0.1667, 0.3333, 0.5003], ["Ga", 0.3333, 0.6667, 0.5003], ["Ga", 0.3333, 0.1667, 0.5003], ["Ga", 0.5, 0.5, 0.5003], ["Ga", 0.6667, 0.8333, 0.5003], ["Ga", 0.5, 0.0, 0.5003], ["Ga", 0.6667, 0.3333, 0.5003], ["Ga", 0.8333, 0.6667, 0.5003], ["Ga", 0.8333, 0.1667, 0.5003], ["N", 0.1667, 0.6667, 0.4863], ["N", 0.3333, 1.0, 0.4863], ["N", 0.1667, 0.1667, 0.4863], ["N", 0.3333, 0.5, 0.4863], ["N", 0.5, 0.8333, 0.4863], ["N", 0.5, 0.3333, 0.4863], ["N", 0.6667, 0.6667, 0.4863], ["N", 0.8333, 1.0, 0.4863], ["N", 0.6667, 0.1667, 0.4863], ["N", 0.8333, 0.5, 0.4863], ["N", 0.0, 0.8333, 0.4863], ["N", 1.0, 0.3333, 0.4863], ["Ga", 0.1667, 0.6667, 0.4435], ["Ga", 0.3333, 1.0, 0.4435], ["Ga", 0.1667, 0.1667, 0.4435], ["Ga", 0.3333, 0.5, 0.4435], ["Ga", 0.5, 0.8333, 0.4435], ["Ga", 0.5, 0.3333, 0.4435], ["Ga", 0.6667, 0.6667, 0.4435], ["Ga", 0.8333, 1.0, 0.4435], ["Ga", 0.6667, 0.1667, 0.4435], ["Ga", 0.8333, 0.5, 0.4435], ["Ga", 0.0, 0.8333, 0.4435], ["Ga", 1.0, 0.3333, 0.4435], ["N", 0.0, 0.5, 0.4295], ["N", 0.1667, 0.8333, 0.4295], ["N", 0.0, 0.0, 0.4295], ["N", 0.1667, 0.3333, 0.4295], ["N", 0.3333, 0.6667, 0.4295], ["N", 0.3333, 0.1667, 0.4295], ["N", 0.5, 0.5, 0.4295], ["N", 0.6667, 0.8333, 0.4295], ["N", 0.5, 0.0, 0.4295], ["N", 0.6667, 0.3333, 0.4295], ["N", 0.8333, 0.6667, 0.4295], ["N", 0.8333, 0.1667, 0.4295], ["Ga", 0.0, 0.5, 0.3867], ["Ga", 0.1667, 0.8333, 0.3867], ["Ga", 0.0, 0.0, 0.3867], ["Ga", 0.1667, 0.3333, 0.3867], ["Ga", 0.3333, 0.6667, 0.3867], ["Ga", 0.3333, 0.1667, 0.3867], ["Ga", 0.5, 0.5, 0.3867], ["Ga", 0.6667, 0.8333, 0.3867], ["Ga", 0.5, 0.0, 0.3867], ["Ga", 0.6667, 0.3333, 0.3867], ["Ga", 0.8333, 0.6667, 0.3867], ["Ga", 0.8333, 0.1667, 0.3867], ["N", 0.1667, 0.6667, 0.3726], ["N", 0.3333, 1.0, 0.3726], ["N", 0.1667, 0.1667, 0.3726], ["N", 0.3333, 0.5, 0.3726], ["N", 0.5, 0.8333, 0.3726], ["N", 0.5, 0.3333, 0.3726], ["N", 0.6667, 0.6667, 0.3726], ["N", 0.8333, 1.0, 0.3726], ["N", 0.6667, 0.1667, 0.3726], ["N", 0.8333, 0.5, 0.3726], ["N", 0.0, 0.8333, 0.3726], ["N", 1.0, 0.3333, 0.3726], ["H", 0.3333, 1.0, 0.3503], ["H", 0.1667, 0.1667, 0.3503], ["H", 0.3333, 0.5, 0.3503], ["H", 0.5, 0.8333, 0.3503], ["H", 0.6667, 0.6667, 0.3503], ["H", 0.6667, 0.1667, 0.3503], ["H", 0.8333, 0.5, 0.3503], ["H", 0.0, 0.8333, 0.3503], ["H", 1.0, 0.3333, 0.3503], ["Ga", 0.005, 0.5009, 0.9992], ["Ga", 0.1686, 0.8317, 0.9999], ["Ga", 0.9983, 0.9985, 0.9997], ["Ga", 0.1778, 0.345, 0.0016], ["Ga", 0.3475, 0.6693, 0.0021], ["Ga", 0.3283, 0.1667, 0.0007], ["Ga", 0.5119, 0.5034, 0.9981], ["Ga", 0.6462, 0.83, 0.9981], ["Ga", 0.516, 0.0068, 0.9998], ["Ga", 0.6669, 0.3292, 0.0005], ["Ga", 0.8394, 0.674, 0.0001], ["Ga", 0.8355, 0.1659, 0.9977], ["N", 0.1741, 0.666, 0.0134], ["N", 0.3397, 0.0026, 0.0115], ["N", 0.1652, 0.17, 0.0144], ["N", 0.346, 0.5013, 0.0159], ["N", 0.4986, 0.8406, 0.0172], ["N", 0.5012, 0.3323, 0.0137], ["N", 0.6714, 0.6734, 0.0126], ["N", 0.8271, 0.9953, 0.0118], ["N", 0.6771, 0.1741, 0.0156], ["N", 0.8353, 0.5014, 0.0127], ["N", 0.005, 0.8357, 0.0149], ["N", 0.0041, 0.3342, 0.0135], ["Ga", 0.1678, 0.6664, 0.0563], ["Ga", 0.3349, 0.0001, 0.0557], ["Ga", 0.1661, 0.1672, 0.0568], ["Ga", 0.3353, 0.4999, 0.0575], ["Ga", 0.5005, 0.8345, 0.0582], ["Ga", 0.5002, 0.3338, 0.0564], ["Ga", 0.6669, 0.6679, 0.0559], ["Ga", 0.8316, 0.9993, 0.0554], ["Ga", 0.6684, 0.1676, 0.0572], ["Ga", 0.8335, 0.4999, 0.056], ["Ga", 0.0004, 0.8337, 0.0569], ["Ga", 0.9998, 0.333, 0.0562], ["N", 0.0, 0.5, 0.0708], ["N", 0.1667, 0.8333, 0.0708], ["N", 0.0, 0.0, 0.0708], ["N", 0.1667, 0.3333, 0.0708], ["N", 0.3333, 0.6667, 0.0708], ["N", 0.3333, 0.1667, 0.0708], ["N", 0.5, 0.5, 0.0708], ["N", 0.6667, 0.8333, 0.0708], ["N", 0.5, 0.0, 0.0708], ["N", 0.6667, 0.3333, 0.0708], ["N", 0.8333, 0.6667, 0.0708], ["N", 0.8333, 0.1667, 0.0708], ["Ga", 0.0, 0.5, 0.1137], ["Ga", 0.1667, 0.8333, 0.1137], ["Ga", 0.0, 0.0, 0.1137], ["Ga", 0.1667, 0.3333, 0.1137], ["Ga", 0.3333, 0.6667, 0.1137], ["Ga", 0.3333, 0.1667, 0.1137], ["Ga", 0.5, 0.5, 0.1137], ["Ga", 0.6667, 0.8333, 0.1137], ["Ga", 0.5, 0.0, 0.1137], ["Ga", 0.6667, 0.3333, 0.1137], ["Ga", 0.8333, 0.6667, 0.1137], ["Ga", 0.8333, 0.1667, 0.1137], ["N", 0.1667, 0.6667, 0.1277], ["N", 0.3333, 1.0, 0.1277], ["N", 0.1667, 0.1667, 0.1277], ["N", 0.3333, 0.5, 0.1277], ["N", 0.5, 0.8333, 0.1277], ["N", 0.5, 0.3333, 0.1277], ["N", 0.6667, 0.6667, 0.1277], ["N", 0.8333, 1.0, 0.1277], ["N", 0.6667, 0.1667, 0.1277], ["N", 0.8333, 0.5, 0.1277], ["N", 0.0, 0.8333, 0.1277], ["N", 1.0, 0.3333, 0.1277], ["Ga", 0.1667, 0.6667, 0.1705], ["Ga", 0.3333, 1.0, 0.1705], ["Ga", 0.1667, 0.1667, 0.1705], ["Ga", 0.3333, 0.5, 0.1705], ["Ga", 0.5, 0.8333, 0.1705], ["Ga", 0.5, 0.3333, 0.1705], ["Ga", 0.6667, 0.6667, 0.1705], ["Ga", 0.8333, 1.0, 0.1705], ["Ga", 0.6667, 0.1667, 0.1705], ["Ga", 0.8333, 0.5, 0.1705], ["Ga", 0.0, 0.8333, 0.1705], ["Ga", 1.0, 0.3333, 0.1705], ["N", 0.0, 0.5, 0.1845], ["N", 0.1667, 0.8333, 0.1845], ["N", 0.0, 0.0, 0.1845], ["N", 0.1667, 0.3333, 0.1845], ["N", 0.3333, 0.6667, 0.1845], ["N", 0.3333, 0.1667, 0.1845], ["N", 0.5, 0.5, 0.1845], ["N", 0.6667, 0.8333, 0.1845], ["N", 0.5, 0.0, 0.1845], ["N", 0.6667, 0.3333, 0.1845], ["N", 0.8333, 0.6667, 0.1845], ["N", 0.8333, 0.1667, 0.1845], ["Ga", 0.0, 0.5, 0.2273], ["Ga", 0.1667, 0.8333, 0.2273], ["Ga", 0.0, 0.0, 0.2273], ["Ga", 0.1667, 0.3333, 0.2273], ["Ga", 0.3333, 0.6667, 0.2273], ["Ga", 0.3333, 0.1667, 0.2273], ["Ga", 0.5, 0.5, 0.2273], ["Ga", 0.6667, 0.8333, 0.2273], ["Ga", 0.5, 0.0, 0.2273], ["Ga", 0.6667, 0.3333, 0.2273], ["Ga", 0.8333, 0.6667, 0.2273], ["Ga", 0.8333, 0.1667, 0.2273], ["N", 0.1667, 0.6667, 0.2413], ["N", 0.3333, 1.0, 0.2413], ["N", 0.1667, 0.1667, 0.2413], ["N", 0.3333, 0.5, 0.2413], ["N", 0.5, 0.8333, 0.2413], ["N", 0.5, 0.3333, 0.2413], ["N", 0.6667, 0.6667, 0.2413], ["N", 0.8333, 1.0, 0.2413], ["N", 0.6667, 0.1667, 0.2413], ["N", 0.8333, 0.5, 0.2413], ["N", 0.0, 0.8333, 0.2413], ["N", 1.0, 0.3333, 0.2413], ["H", 0.3333, 1.0, 0.2637], ["H", 0.1667, 0.1667, 0.2637], ["H", 0.3333, 0.5, 0.2637], ["H", 0.5, 0.8333, 0.2637], ["H", 0.6667, 0.6667, 0.2637], ["H", 0.6667, 0.1667, 0.2637], ["H", 0.8333, 0.5, 0.2637], ["H", 0.0, 0.8333, 0.2637], ["H", 1.0, 0.3333, 0.2637], ["O", 0.3254, 0.6272, 0.6552], ["O", 0.2703, 0.1421, 0.6523], ["O", 0.7868, 0.7443, 0.7676], ["O", 0.4691, 0.691, 0.9706], ["Al", 0.4889, 0.1113, 0.9048], ["O", 0.952, 0.4814, 0.6566], ["O", 0.394, 0.0641, 0.8694], ["O", 0.5229, 0.1036, 0.746], ["N", 0.292, 0.9614, 0.7074], ["N", 0.0902, 0.7203, 0.9072], ["N", 0.6797, 0.1624, 0.9035], ["Sc", 0.7779, 0.6177, 0.7352], ["Al", 0.0221, 0.4189, 0.8393], ["O", 0.0145, 0.5078, 0.9584], ["Al", 0.3384, 0.4833, 0.671], ["N", 0.0075, 0.3857, 0.7276], ["Al", 0.6977, 0.1597, 0.9448], ["Sc", 0.5606, 0.0749, 0.7911], ["O", 0.4724, 0.5903, 0.8557], ["Al", 0.1455, 0.1145, 0.9393], ["O", 0.5754, 0.2582, 0.8019], ["Al", 0.1138, 0.1553, 0.6679], ["Sc", 0.3602, 0.8777, 0.8447], ["O", 0.5763, 0.0431, 0.8368], ["Al", 0.704, 0.5799, 0.9343], ["O", 0.7142, 0.2039, 0.7008], ["O", 0.3303, 0.6909, 0.8171], ["O", 0.7606, 0.5073, 0.6938], ["O", 0.5879, 0.4633, 0.7507], ["O", 0.1145, 0.9642, 0.7588], ["O", 0.0294, 0.2105, 0.693], ["O", 0.4978, 0.4798, 0.658], ["O", 0.9746, 0.0168, 0.6488], ["O", 0.9393, 0.908, 0.8137], ["O", 0.8105, 0.5103, 0.919], ["O", 0.4801, 0.2638, 0.9089], ["O", 0.9361, 0.5744, 0.7521], ["Al", 0.9782, 0.6345, 0.9411], ["Sc", 0.05, 0.2208, 0.8815], ["Sc", 0.8399, 0.391, 0.8899], ["O", 0.8563, 0.7352, 0.8659], ["Al", 0.2779, 0.2854, 0.8314], ["O", 0.0099, 0.0054, 0.961], ["O", 0.4864, 0.6393, 0.7566], ["Al", 0.7827, 0.8307, 0.8848], ["N", 0.5273, 0.4813, 0.9546], ["O", 0.1782, 0.3982, 0.8426], ["O", 0.6204, 0.2913, 0.652], ["O", 0.1985, 0.3349, 0.6522], ["Al", 0.2224, 0.0421, 0.8753], ["Sc", 0.1194, 0.9274, 0.8091], ["O", 0.358, 0.4308, 0.8037], ["O", 0.214, 0.4232, 0.9627], ["O", 0.9994, 0.4368, 0.8005], ["O", 0.0497, 0.4244, 0.9055], ["Sc", 0.9541, 0.2917, 0.7688], ["Al", 0.3541, 0.78, 0.7841], ["Al", 0.6083, 0.815, 0.6948], ["Al", 0.3935, 0.5423, 0.9472], ["Al", 0.4346, 0.3873, 0.7301], ["Al", 0.3442, 0.5479, 0.8285], ["Al", 0.4828, 0.2987, 0.9455], ["O", 0.6795, 0.8361, 0.6589], ["O", 0.8456, 0.6682, 0.9595], ["O", 0.9588, 0.7609, 0.7081], ["Al", 0.5976, 0.4029, 0.6767], ["O", 0.0951, 0.0137, 0.6936], ["O", 0.3244, 0.7293, 0.8747], ["O", 0.8024, 0.1751, 0.6516], ["Al", 0.1114, 0.9088, 0.7232], ["O", 0.1042, 0.6481, 0.6966], ["O", 0.19, 0.8465, 0.6528], ["N", 0.0204, 0.5576, 0.8599], ["O", 0.1522, 0.883, 0.8531], ["O", 0.883, 0.7052, 0.6529], ["Al", 0.6691, 0.0997, 0.7328], ["Al", 0.1819, 0.1414, 0.768], ["Al", 0.2311, 0.997, 0.6733], ["O", 0.4941, 0.9912, 0.656], ["O", 0.3342, 0.2193, 0.7467], ["Al", 0.3507, 0.6149, 0.7352], ["O", 0.0921, 0.2263, 0.7564], ["Sc", 0.9194, 0.3138, 0.6852], ["O", 0.6177, 0.2641, 0.9607], ["O", 0.8859, 0.0183, 0.883], ["O", 0.675, 0.9531, 0.7204], ["O", 0.5348, 0.8852, 0.7766], ["Al", 0.8427, 0.7339, 0.8037], ["O", 0.4591, 0.3435, 0.8413], ["O", 0.4283, 0.7385, 0.7051], ["O", 0.1306, 0.7984, 0.9608], ["O", 0.6752, 0.6672, 0.9048], ["O", 0.6268, 0.8472, 0.8785], ["N", 0.3133, 0.4459, 0.7127], ["Sc", 0.5564, 0.2336, 0.8456], ["Sc", 0.5395, 0.4222, 0.7962], ["Al", 0.9365, 0.6164, 0.679], ["O", 0.3323, 0.9188, 0.8009], ["Al", 0.1528, 0.6047, 0.8909], ["O", 0.1694, 0.0095, 0.912], ["Al", 0.0698, 0.5713, 0.7314], ["O", 0.8991, 0.2568, 0.8571], ["O", 0.6901, 0.5871, 0.8173], ["Al", 0.0512, 0.3642, 0.9421], ["Sc", 0.6544, 0.815, 0.7568], ["O", 0.1013, 0.2322, 0.9228], ["O", 0.6256, 0.0118, 0.9679], ["Sc", 0.6382, 0.5416, 0.8612], ["O", 0.3621, 0.5841, 0.9131], ["Al", 0.462, 0.692, 0.8849], ["Al", 0.126, 0.316, 0.7224], ["Sc", 0.8729, 0.8495, 0.6789], ["Al", 0.0345, 0.5987, 0.7849], ["O", 0.8768, 0.2315, 0.9569], ["Al", 0.4091, 0.1319, 0.7258], ["O", 0.3898, 0.9709, 0.9268], ["O", 0.1898, 0.1719, 0.8622], ["Sc", 0.7243, 0.0597, 0.8705], ["O", 0.7063, 0.7424, 0.7098], ["O", 0.2192, 0.1472, 0.8049], ["O", 0.9967, 0.711, 0.8033], ["O", 0.7092, 0.4048, 0.8617], ["N", 0.22, 0.6535, 0.7572], ["O", 0.476, 0.2914, 0.7026], ["Al", 0.0092, 0.7165, 0.8698], ["O", 0.7614, 0.149, 0.7664], ["Al", 0.6424, 0.1497, 0.6657], ["Al", 0.2108, 0.8797, 0.9278], ["Sc", 0.3004, 0.7894, 0.6829], ["O", 0.3109, 0.186, 0.9598]]}, "definitions": "The barrier for holes is the channel's valence edge less the insulator's, and that for electrons is the insulator's conduction edge less the channel's. By our own rule, the glass's valence edge passes over one filled level for every 20 anions, which in oxides usually puts it 0.2 to 0.7 eV under the highest, and with nitrogen can put it further. Its conduction edge passes over up to as many empty levels that are spread over fewer than ten atoms.", "run_times": ["r²SCAN and HSE06 on the channel's crystal (4 atoms): 11 s on 16 vCPUs (Intel Xeon).", "melt, quench and vibrations of the glass with PET-MAD, 6 runs (119 atoms): 2,479 to 2,746 s each on 4 vCPUs (AMD EPYC).", "r²SCAN relaxation of the glass in the DFT code, 6 runs (119 atoms): 122 to 340 s each on 16 vCPUs (AMD EPYC, Intel Xeon).", "levels of the glass in the DFT code, once with HSE06 and twice with dielectric-dependent PBE0, 6 runs (119 atoms): 233 to 469 s each on 16 vCPUs (AMD EPYC, Intel Xeon).", "melt and quench of the insulator on the channel with PET-MAD, 10 runs (298 atoms): 1,016 to 2,719 s each on 16 vCPUs (AMD EPYC, Intel Xeon).", "r²SCAN relaxation of the stack in the DFT code, 10 runs (388 atoms): 263 to 767 s each on 16 vCPUs (AMD EPYC, Intel Xeon)."]}